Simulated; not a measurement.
{"formula": "Sr2HfS4", "space_group": "Pbam", "property": "effective masses", "method": {"name": "r²SCAN+rVV10 without spin–orbit coupling or phonons, as the bare bands' conductivity masses, averaged over each edge's carriers at 300 K", "program": "The DFT code and BoltzTraP2 26.3.1", "known_error": "In our tests against HSE06 with spin–orbit coupling, r²SCAN's mean masses were 8% off for the electrons of 12 semiconductors and 13% off for the holes of nine, which were mostly too light."}, "notes": ["A carrier's mass is the harmonic mean over directions.", "The distance to the next band is the least at one k-point, among the states within 0.1 eV of the edge.", "The remaining notes are on the crystal's structure and ground state.", "The gap in r²SCAN+rVV10 is typically 20 to 30% too narrow, by our tests."], "values": {"electron_mass_mₑ": 0.62, "electron_masses_by_direction_mₑ": {"along c": 0.27, "along a": 1.5, "along b": 2.5}, "electron_density_of_states_mass_mₑ": 0.92, "effective_density_of_conduction_states_at_300_K_per_cm3": 2.2e+19, "conduction_bottom_at": "Γ", "distance_to_the_next_conduction_band_eV": 0.03, "hole_mass_mₑ": 0.82, "hole_masses_by_direction_mₑ": {"along b": 0.58, "along c": 0.76, "along a": 1.6}, "hole_density_of_states_mass_mₑ": 0.82, "effective_density_of_valence_states_at_300_K_per_cm3": 1.9e+19, "valence_top_at": "Γ", "distance_to_the_next_valence_band_eV": 0.28}, "structure": {"cell": {"a": 7.314, "b": 11.854, "c": 3.977}, "sites": [["Sr", "4g", 0.089, 0.3194, 0], ["Hf", "2b", 0, 0, 0.5], ["S", "4g", 0.2208, 0.0505, 0], ["S", "4h", 0.1231, 0.8033, 0.5]], "relaxed_in": "r²SCAN+rVV10", "starting_structure": "a calculated one from the Alexandria database"}, "ground_state": {"method": "r²SCAN+rVV10", "program": "dft", "energy_above_hull_meV_per_atom": 30, "magnetic_order": "none"}, "run_times": {"this_property": ["r²SCAN+rVV10 single point with band energies, 6 runs (14 atoms, 24 k-points): from 7 s (bands at 40 k-points) to 24 s (bands at 249 k-points) on 16 vCPUs (AMD EPYC), summing to 1.8 min.", "BoltzTraP2, band interpolation and Boltzmann transport (14 atoms, 5 bands, 638 irreducible k-points): 15 s on 4 vCPUs (AMD EPYC).", "Together these used 30 vCPU-minutes."]}}